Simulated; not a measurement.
{"material": "amorphous Al₅₃Hf₄₇ oxynitride with 42% N", "nominal_atomic_percent": {"Al": 21.78, "Hf": 19.31, "N": 24.74, "O": 34.17}, "how_its_cells_were_made": "The learned potential PET-MAD-S 1.6 cooled 6 melts of about 101 atoms (starting temperature 4100 to 4400 K) at 90 to 97 K/ps, with its pressure corrected to DFT's, to 45% of their starting temperature, and then to 300 K in a few ps. VASP, in r²SCAN+rVV10 without spin, then relaxed each glass's atoms and volume at 0 K. Springs kept the hot anions from pairing. So fast a quench leaves more disorder than a real glass has, and the composition may really crystallise or unmix.", "cells": 6, "density": {"method": "The volume that VASP's r²SCAN+rVV10 gave after the learned potential's quench.", "known_error": "It was 4% from the measured density (root mean square) in 45 oxide glasses and dense films.", "g_per_cm3": 6.9}, "thermal_conductivity": {"method": "Calculated by the harmonic theory of Allen and Feldman, in r²SCAN+rVV10 without spin, by our plane-wave PAW DFT code. That relaxed each cell's atoms again at its volume, to 0.003 eV/Å, and found its force constants by perturbation theory, at 500 eV and Γ. They were interpolated to 4×4×4 wavevectors, with the long-ranged forces of the Born charges. A mode's diffusivity sums its couplings to the others by the heat flux, and we gave that sum's delta function a Gaussian's standard deviation of 1.3 to 1.4 meV, which is four spacings of the lower half of the modes. The modes have Bose–Einstein statistics, and the structure is frozen at every temperature. Anharmonicity, the long free paths of sound waves, any electrons' heat and a film's interfaces are left out.", "known_error": "It usually reads low, and it failed its check on films. For about 55 bulk oxide glasses at room temperature, it gave a median 0.8 of the measured value, and 0.65 to 1.1 for eight in ten. About a quarter of those were measured as diffusivities, which we multiplied by our own heat capacities. For 19 oxide and nitride films the median was 0.8 too, but that range was 0.5 to 1.6, and it predicted the changes between one laboratory's films no better than assuming none. In–Zn and In–Ga–Zn oxides read 0.45 to 0.75, and no oxide of Hf or Zr could be checked. Other temperatures are nearly unchecked, and the cold values can be much lower still, as Si₃N₄'s was at 100 K.", "numerical_tests": "In tests on three to fourteen oxide cells each, other k-points, a higher cutoff or HSE06 moved the value at 300 K by under 2%. Twice the atoms moved Al₂O₃'s by 2%, and SiO₂'s by −1 ± 8%. VASP's force constants, with our own sum, agreed within 3% in two cells.", "cautions": ["Some of these results are doubtful; see the notes after them."], "at_300_k_w_per_m_k": 0.84, "its_standard_error_over_the_cells": 0.01, "by_cell_at_300_k_w_per_m_k": {"1": 0.819, "2": 0.807, "3": 0.904, "4": 0.851, "5": 0.841, "6": 0.816}, "thermal_diffusivity_at_300_k_mm2_per_s": 0.345, "by_temperature_w_per_m_k": {"100 K": 0.356, "150 K": 0.521, "200 K": 0.657, "250 K": 0.761, "300 K": 0.84, "400 K": 0.942, "500 K": 1.0, "600 K": 1.04}, "notes_on_the_results": {"cautions": ["In cell 1, some interpolated modes away from Γ are imaginary, and are left out."]}}, "minimum_thermal_conductivity": {"method": "Cahill and Pohl's formula, for comparison, with the speeds of sound from Voigt's averages of VASP's r²SCAN+rVV10 elastic constants. For those a learned potential proposed how the ions follow a strain.", "known_error": "For about 75 oxides and nitrides, the value at 300 K was a median 1.0 times the measured one, and 0.7 to 1.6 for eight in ten. Such cells' Young's moduli average about a fifth under the measured ones, so the speeds are probably a tenth low.", "longitudinal_and_transverse_speeds_km_per_s": [5.81, 3.09], "at_300_k_w_per_m_k": 1.1, "at_high_temperature_w_per_m_k": 1.3}, "thermodynamics": {"method": "Our harmonic sums over the same r²SCAN+rVV10 modes of our DFT code, at constant volume.", "known_error": "They weren't checked against measurements. They leave out anharmonicity, expansion, the glass transition and the configurational entropy.", "heat_capacity_j_per_g_k": {"100 K": 0.128, "150 K": 0.201, "200 K": 0.264, "250 K": 0.314, "300 K": 0.353, "400 K": 0.405, "500 K": 0.436, "600 K": 0.455}, "vibrational_entropy_at_300_k_j_per_k_and_mole_of_atoms": 16.8, "zero_point_energy_mev_per_atom": 79.6}, "vibrations": {"method": "Our sums over the same harmonic r²SCAN+rVV10 modes and Allen–Feldman diffusivities of our DFT code, with the cells pooled. A participation ratio is 1 where all atoms share a mode's energy equally.", "known_error": "They weren't checked against measurements. In four cells of various glasses, VASP's wavenumbers agreed within about 5 cm⁻¹ (root mean square). So small a cell describes the lowest band poorly, and overstates a localised mode's participation ratio.", "columns": ["per cent of the modes", "their mean diffusivity in mm²/s", "per cent of the conductivity at 300 K", "their mean participation ratio at Γ", "per cent of the infrared intensity at Γ, by the Born charges of every cell"], "by_wavenumber_per_cm": {"0 to 100": [6.9, 0.606, 17.3, 0.17, 0.7], "100 to 200": [15.1, 0.333, 20.0, 0.24, 3.8], "200 to 300": [12.9, 0.326, 15.5, 0.38, 8.1], "300 to 400": [13.4, 0.348, 15.4, 0.38, 15.0], "400 to 500": [13.5, 0.33, 12.8, 0.37, 17.5], "500 to 600": [11.6, 0.292, 8.2, 0.33, 21.3], "600 to 700": [10.0, 0.269, 5.3, 0.28, 15.7], "700 to 800": [9.0, 0.257, 3.6, 0.24, 11.2], "800 to 900": [6.4, 0.214, 1.7, 0.15, 5.3], "900 to 1000": [1.1, 0.11, 0.1, 0.06, 1.4], "1000 to 1100": [0.1, 0.016, 0.0, 0.02, 0.1]}}, "dielectric_response": {"method": "Perturbation theory in r²SCAN+rVV10 by our DFT code, on a shifted 2×2×2 mesh, with the ions' part from the harmonic modes at Γ. One soft mode can dominate that part in a cell, so these are medians over every cell.", "known_error": "These weren't themselves checked against measurements. In 356 oxide cells both constants were a median 2% above those of a method in VASP, whose static constant erred by about 25% against measured oxides. That one was 1.6 to 1.8 times too high for five of nine films with much La or Zr, and only 0.4 to 0.6 of the four highest measured constants, those of Nb₂O₅, SrTa₂O₆, LaLuO₃ and a bismuth borate.", "electronic_dielectric_constant": 4.63, "static_dielectric_constant": 17.8, "mean_born_charges_e": {"Al": 2.84, "Hf": 4.66, "N": -2.86, "O": -2.38}}, "run_times": ["r²SCAN+rVV10 relaxation, perturbation theory with a field and Allen–Feldman sums in our DFT code, 6 runs (100 to 102 atoms): 532 to 677 s each on 16 vCPUs (AMD EPYC)."]}